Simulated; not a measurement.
{"formula": "Nb6GaAl", "space_group": "Pm-3", "property": "optical response and colour of a metal", "method": {"name": "r²SCAN", "program": "dft", "known_error": "In our tests on 21 metals, its reflectance near 633 nm missed the measured one by 4 percentage points in the median, but by 19 to 28 in copper, TiN and AuAl₂, and in an earlier test by 38 in VN."}, "notes": ["The spectrum is that of independent particles, without local fields or spin–orbit coupling. The free electrons' damping isn't calculated, but taken as 0.1 eV. The transitions between bands are smeared by 0.1 eV, and their lifetimes, which would smooth peaks and dips, are left out.", "A reflectance is a flat surface's at normal incidence, and the colour is that of its mirror reflection in daylight. They and ε are means over polarisations. The film is free-standing and has that mean ε, and the sunlight is AM1.5G. The sphere is far smaller than the wavelength, and a value for a range is a mean over photon energy. The dip is the lowest clear local minimum from 390 to 750 nm, and its place is only rough.", "The lowest plasmon is taken as the first energy at which ε₁ rises through zero with an ε₂ under 2, or under 5 if that zero is sharp. The strongest peak of energy loss can lie far higher. Over 8 eV ε₁ often grazes zero, so the plasmon can be many eV wide, and another zero could have counted. Its energy hasn't been tested against measurement."], "structure": {"cell": {"a": 5.172}, "sites": [["Nb", "6f", 0.2529, 0, 0.5], ["Ga", "1a", 0, 0, 0], ["Al", "1b", 0.5, 0.5, 0.5]], "relaxed_in": "r²SCAN", "starting_structure": "a calculated one from the Materials Project"}, "values": {"unscreened_plasma_energy_of_free_electrons_eV": 4.31, "lowest_plasmon_eV": 19.32, "interband_onset_eV": null, "reflectance_percent": {"450 nm": 54, "550 nm": 59, "633 nm": 60, "650 nm": 59}, "permittivity_at_633_nm": {"ε1": -1.2, "ε2": 29}, "dip_in_reflectance": {"wavelength_nm": 470, "reflectance_percent": 51}, "interband_ε2": {"0.5 eV": 113, "0.75 eV": 52, "1 eV": 31, "1.25 eV": 31, "1.5 eV": 28, "2 eV": 28, "3 eV": 23, "5 eV": 10}, "plasmonic_quality_−ε1/ε2_at_633_nm": 0.04, "colour_CIELAB": {"L*": 81, "a*": 1, "b*": 4, "C*": 4}, "sunlight_absorbed_by_an_opaque_piece_percent": 36, "daylight_through_a_10_nm_film_percent": 18, "absorption_of_a_small_sphere_in_water_um2_per_um3": {"400 to 700 nm": 11, "700 to 1350 nm": 4.6}, "mean_interband_ε2_from_800_to_2500_nm": 45}, "ground_state": {"method": "r²SCAN", "program": "dft", "energy_above_hull_meV_per_atom": 37, "magnetic_order": "none"}, "notes_on_the_results": {"notes": ["The mean ε₁ first rises through zero at 1.74 eV, but with an ε₂ of 27 that is too damped to count as a plasmon. The lowest zero that is sharp, or has little loss, is the plasmon at 19.32 eV.", "Up to 8 eV, the mean ε₂ of the transitions between bands has a local peak of 25 at 2.9 eV. It is already over 1 at 0.3 eV, the lowest energy that is looked at, so no onset is given. A clear window, in which it stays under 1 just above the plasmon, is looked for only where the plasmon lies under 5 eV.", "Between 0.5 and 5 eV, a small sphere of it in water absorbs with its most prominent peak at 2.56 eV, where its cross-section for each volume is 14 μm² per μm³ and ε is 0.38 + 18i. By 5 eV that cross-section has risen further, to 51. The sphere's plasmon needs ε₁ near −3.5 and a small ε₂."]}, "run_times": {"this_property": ["r²SCAN single point with independent-particle optics (8 atoms, 432 k-points, 121 bands, k·p interpolation between the k-points): 43 s on 4 vCPUs (AMD EPYC)."]}}